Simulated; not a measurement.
{"material": "amorphous SiO₂/largely crystalline HfO₂ with an oxide layer of 50% Dy and 50% Y", "family": "dipole layers between amorphous silica and largely crystalline hafnia", "design": {"dopant": "Dy", "codopant": "Y", "share": 50}, "added_cations_1e14_per_cm2": {"Dy": 3.63, "Y": 3.63}, "method": "Learned potentials made this structure. NEP89 quenched the two films, and PET-MAD relaxed them, and then, with every mass set to 25 u, melted the middle of the stack at 5000 K, held it at 3200 K for 4.5 ps, cooled it to 1400 K in 9 ps and then to 100 K, and relaxed it. r²SCAN in our DFT code at 500 eV (PAW, Γ point, dipole correction) then relaxed it for up to 12 steps, towards 0.12 eV/Å. Atoms tagged 0 stayed where the potentials put them, and those tagged 2 moved as one body. The undoped stacks' and crystalline oxides' values were calculated beforehand in our DFT code, with the same PAW files. A threshold shift is the vacuum step of a blank, which is the same stack with a layer of HfO₂, less this stack's. The learned potential is poor for open 4f shells, so it melted Y in place of Dy, and only the DFT relaxation tells the two apart. There Dy is trivalent, with its 4f electrons held in the core, so their levels are left out of the gap.", "check_against_measurements": "This method missed its check: for six elements, differences between mean shifts were 0.32 V off, where 0.25 was allowed and predicting no change gives 0.44. That supports a large change's direction, and not its size. The other quantities are unchecked. Measured with Dy alone, in other stacks: about −0.25 V from a 1 nm cap, of which an unknown share reached the interface (Van Elshocht et al., Journal of Vacuum Science and Technology B 27, 209, 2009). Measured with Y alone, in other stacks: −0.14 V for 0.1 nm of its oxide, and −0.22 V for 0.7 nm (Zheng et al., IEEE Transactions on Electron Devices, 2022).", "limits": "There is no silicon channel, gate metal or fixed charge, and the layer was put at the interface by hand. The potentials have no explicit long-range electrostatics. PET-MAD's energies favour large dipoles more than r²SCAN's do, so it probably exaggerates differences between layers. The slab's free faces can set its gap. The melt's height is fixed by an assumed volume for each oxide, which the added thickness mostly repeats.", "note": "This is one small glass. Its step scatters from glass to glass by 0.6 to 1.2 V, depending on the layer, so only the mean of many is a prediction. A state's shares are as our DFT code divides it among the atoms, and another division would give other shares.", "caution": "Some of these results are doubtful; see the notes after them.", "zero_of_the_shifts": "The blank only adds HfO₂ to HfO₂, which should shift nothing, yet its vacuum step lies 0.26 ± 0.05 V from that of the stack with no layer, for an unknown cause. So the zero of these shifts is unsure by about that much, and those from the blank were mostly more negative than the measured ones.", "threshold_shift_of_all_cells_V": {"mean": -0.301, "standard_error": 0.07, "cells": 128, "mean_from_the_stack_with_no_layer": -0.036}, "r2SCAN": {"vacuum_step_hafnia_less_silica_eV": -1.73, "slab_gap_eV": 4.217, "highest_filled_state_shares": {"Si": 0.0, "O": 0.96, "Hf": 0.04, "Dy": 0.0, "Y": 0.0}, "lowest_empty_state_shares": {"Si": 0.0, "O": 0.43, "Hf": 0.52, "Dy": 0.04, "Y": 0.0}, "threshold_shift_V": -0.362, "largest_force_left_eV_per_angstrom": 0.1, "dopants": {"Dy": {"effective_coordination_number": 5.51, "oxygen_bond_angstrom": 2.252, "share_of_its_oxygens_on_Si": 0.29, "share_of_its_oxygens_on_Hf": 0.9}, "Y": {"effective_coordination_number": 4.98, "oxygen_bond_angstrom": 2.254, "share_of_its_oxygens_on_Si": 0.56, "share_of_its_oxygens_on_Hf": 0.67}}, "Si_O_Si_bridges": 41, "oxygens_on_one_Si": 14, "O_O_bonds": 0}, "structure_from_the_learned_potentials": {"cell_angstrom": [10.5, 10.5, 29.0], "elements": "Si O Si Si Si O O O O Si O O Si O O O O O Si O O Si O O Si Si O Si O Si O O O O Si O O Si O Si O O O Si Si O Si Si Si O Si O O O Si O O O O O O O O Si O O O O O Si O O O Hf Hf Hf Hf Hf Hf O Hf O Hf O O O O O Hf Hf O O O O Hf O O O Hf O O O O O Hf O O O O Hf Hf Hf Hf O O O O O O O O Hf O Hf O O O Hf O O O O Hf O O O O Hf O Hf O O Hf O O O Dy Y Y O O O Y Dy O O O O Dy Y O O Dy O", "tags": "11110110001110111110001100100110001001000111100100111100011001000011011112122121111121212221122221111212121121221211221111211221112211222222122211111111111111111111", "positions_angstrom": [[6.009, 0.259, 13.422], [6.55, 9.788, 12.16], [4.827, 6.294, 15.241], [2.084, 7.017, 9.361], [8.864, 7.868, 6.291], [9.393, 4.31, 14.083], [1.201, 5.649, 9.525], [5.533, 2.681, 6.628], [7.373, 4.471, 5.988], [2.384, 2.802, 8.844], [10.465, 6.965, 12.631], [9.385, 4.278, 10.216], [7.589, 5.724, 16.568], [10.433, 10.126, 8.519], [4.806, 10.122, 10.28], [8.778, 1.106, 9.77], [9.45, 7.799, 10.23], [3.142, 1.605, 9.616], [8.086, 7.525, 9.378], [9.747, 3.645, 5.34], [7.304, 3.575, 8.433], [9.928, 2.061, 5.72], [4.817, 6.894, 13.766], [10.425, 9.465, 12.059], [4.35, 5.27, 8.748], [6.373, 3.944, 7.139], [1.635, 7.861, 10.691], [0.784, 9.171, 7.507], [3.167, 4.187, 8.629], [2.399, 4.539, 12.519], [5.446, 2.208, 10.346], [6.188, 0.344, 5.61], [8.029, 0.079, 7.455], [1.421, 7.861, 8.193], [0.492, 4.386, 10.247], [2.064, 2.247, 7.381], [4.922, 0.519, 7.962], [5.123, 3.569, 11.247], [10.311, 8.581, 6.37], [8.949, 4.845, 6.121], [3.718, 6.763, 8.828], [3.606, 3.516, 12.051], [7.4, 1.219, 13.544], [8.439, 4.628, 8.957], [4.646, 1.018, 9.52], [1.906, 10.106, 6.824], [2.13, 1.106, 6.247], [5.712, 8.995, 10.963], [5.07, 1.144, 6.462], [5.334, 5.141, 7.48], [3.721, 7.417, 12.7], [4.693, 7.867, 11.468], [6.12, 3.743, 12.493], [7.667, 5.964, 9.44], [7.746, 10.481, 5.849], [3.649, 1.097, 5.664], [9.071, 6.394, 5.616], [5.05, 4.819, 10.182], [4.33, 7.444, 16.275], [9.815, 1.931, 7.349], [0.899, 1.515, 5.249], [2.749, 8.552, 13.23], [9.45, 4.824, 7.678], [9.256, 0.728, 8.288], [8.181, 7.773, 7.776], [7.981, 8.925, 5.41], [2.898, 6.04, 12.332], [5.925, 2.282, 15.612], [8.751, 1.072, 5.132], [0.128, 7.985, 11.403], [6.884, 8.415, 10.012], [0.996, 3.023, 9.582], [8.321, 9.498, 16.386], [7.175, 9.092, 23.439], [3.536, 4.888, 19.788], [8.925, 6.508, 22.34], [5.422, 1.256, 22.337], [2.41, 4.621, 16.797], [5.423, 6.506, 22.341], [2.557, 9.683, 15.918], [7.193, 5.065, 19.764], [1.737, 1.448, 14.88], [0.182, 2.763, 14.344], [3.29, 2.797, 16.687], [1.922, 10.387, 23.808], [9.011, 4.089, 19.041], [0.178, 5.099, 21.86], [3.921, 0.707, 18.059], [0.174, 9.095, 23.44], [1.923, 6.506, 22.344], [0.17, 10.349, 21.855], [0.775, 9.45, 17.976], [1.82, 4.134, 18.866], [3.672, 10.344, 21.853], [0.174, 3.843, 23.441], [7.175, 2.369, 22.049], [1.921, 2.693, 23.865], [1.999, 6.217, 20.31], [9.61, 8.348, 17.311], [1.969, 0.594, 20.102], [7.031, 6.196, 18.028], [8.925, 7.944, 23.867], [8.863, 6.629, 16.201], [5.423, 10.385, 23.81], [7.242, 0.029, 19.643], [0.175, 7.625, 22.049], [0.036, 1.475, 18.171], [5.765, 9.18, 19.417], [8.922, 10.385, 23.814], [3.872, 10.184, 19.714], [8.925, 1.257, 22.339], [3.674, 9.092, 23.438], [0.033, 0.045, 19.622], [1.923, 7.946, 23.868], [5.474, 1.084, 20.2], [8.888, 9.286, 19.105], [7.176, 10.342, 21.854], [3.673, 7.619, 22.052], [5.474, 3.887, 19.323], [8.861, 6.271, 20.266], [0.314, 8.383, 15.596], [7.426, 0.604, 15.821], [0.173, 2.377, 22.046], [9.438, 2.944, 17.412], [3.654, 5.723, 18.03], [7.174, 7.619, 22.05], [8.92, 5.135, 23.811], [2.191, 8.076, 16.904], [8.899, 1.113, 20.27], [1.818, 6.289, 15.866], [5.424, 2.693, 23.864], [3.67, 5.092, 21.858], [0.194, 5.486, 19.612], [7.212, 1.146, 17.852], [7.171, 5.093, 21.856], [3.673, 2.37, 22.05], [5.422, 5.134, 23.814], [3.672, 3.841, 23.441], [8.925, 2.694, 23.867], [1.921, 1.258, 22.336], [6.083, 9.996, 14.842], [5.424, 7.944, 23.864], [7.174, 3.841, 23.439], [1.923, 5.136, 23.82], [0.476, 3.725, 16.436], [9.047, 1.942, 15.601], [1.997, 0.956, 17.072], [10.473, 6.261, 14.615], [8.842, 0.469, 11.766], [4.633, 1.018, 13.194], [4.098, 4.847, 15.396], [1.94, 4.015, 14.01], [1.307, 9.838, 14.025], [5.143, 7.452, 18.331], [0.989, 4.324, 11.774], [7.862, 4.133, 16.575], [5.404, 6.251, 20.213], [3.243, 8.546, 18.658], [7.345, 3.489, 14.268], [3.868, 2.583, 14.477], [6.439, 5.9, 15.433], [0.304, 6.778, 18.162], [5.287, 2.328, 17.787], [10.262, 1.494, 12.98]]}, "structure_after_r2SCAN": {"cell_angstrom": [10.5, 10.5, 29.0], "elements": "Si O Si Si Si O O O O Si O O Si O O O O O Si O O Si O O Si Si O Si O Si O O O O Si O O Si O Si O O O Si Si O Si Si Si O Si O O O Si O O O O O O O O Si O O O O O Si O O O Hf Hf Hf Hf Hf Hf O Hf O Hf O O O O O Hf Hf O O O O Hf O O O Hf O O O O O Hf O O O O Hf Hf Hf Hf O O O O O O O O Hf O Hf O O O Hf O O O O Hf O O O O Hf O Hf O O Hf O O O Dy Y Y O O O Y Dy O O O O Dy Y O O Dy O", "tags": "11110110001110111110001100100110001001000111100100111100011001000011011112122121111121212221122221111212121121221211221111211221112211222222122211111111111111111111", "positions_angstrom": [[6.289, 0.2, 13.357], [6.72, 9.702, 12.104], [5.275, 6.258, 15.004], [2.112, 7.019, 9.342], [8.864, 7.868, 6.291], [9.739, 4.312, 13.936], [1.204, 5.668, 9.556], [5.533, 2.681, 6.628], [7.373, 4.471, 5.988], [2.384, 2.802, 8.844], [10.584, 6.797, 12.456], [9.415, 4.272, 10.242], [8.036, 5.718, 16.322], [10.433, 10.126, 8.519], [4.889, 10.182, 10.314], [8.801, 1.143, 9.758], [9.513, 7.866, 10.213], [3.167, 1.625, 9.632], [8.153, 7.532, 9.368], [9.747, 3.645, 5.34], [7.304, 3.575, 8.433], [9.928, 2.061, 5.72], [5.147, 6.773, 13.5], [10.607, 9.375, 12.118], [4.35, 5.27, 8.748], [6.373, 3.944, 7.139], [1.73, 7.898, 10.655], [0.784, 9.171, 7.507], [3.167, 4.187, 8.629], [2.611, 4.506, 12.404], [5.535, 2.234, 10.222], [6.188, 0.344, 5.61], [8.029, 0.079, 7.455], [1.421, 7.861, 8.193], [0.526, 4.383, 10.265], [2.064, 2.247, 7.381], [4.922, 0.519, 7.962], [5.269, 3.56, 11.155], [10.311, 8.581, 6.37], [8.949, 4.845, 6.121], [3.718, 6.763, 8.828], [3.772, 3.442, 11.954], [7.691, 1.167, 13.392], [8.462, 4.615, 8.97], [4.674, 1.037, 9.503], [1.906, 10.106, 6.824], [2.13, 1.106, 6.247], [5.83, 9.025, 10.887], [5.07, 1.144, 6.462], [5.334, 5.141, 7.48], [3.966, 7.324, 12.546], [4.826, 7.848, 11.284], [6.262, 3.684, 12.412], [7.739, 5.972, 9.48], [7.746, 10.481, 5.849], [3.649, 1.097, 5.664], [9.071, 6.394, 5.616], [5.12, 4.837, 10.145], [4.826, 7.439, 16.018], [9.815, 1.931, 7.349], [0.899, 1.515, 5.249], [2.998, 8.402, 13.173], [9.45, 4.824, 7.678], [9.256, 0.728, 8.288], [8.181, 7.773, 7.776], [7.981, 8.925, 5.41], [3.103, 5.99, 12.121], [6.346, 2.303, 15.413], [8.751, 1.072, 5.132], [0.229, 7.939, 11.362], [6.966, 8.481, 9.9], [0.985, 3.027, 9.551], [8.91, 9.559, 16.11], [7.708, 9.098, 23.177], [4.044, 4.89, 19.538], [9.458, 6.514, 22.078], [5.955, 1.262, 22.076], [2.839, 4.634, 16.59], [5.956, 6.511, 22.079], [3.022, 9.724, 15.692], [7.7, 5.092, 19.507], [2.087, 1.485, 14.703], [0.522, 2.761, 14.146], [3.728, 2.81, 16.49], [2.455, 10.393, 23.547], [9.487, 4.087, 18.828], [0.711, 5.105, 21.599], [4.439, 0.708, 17.795], [0.707, 9.1, 23.178], [2.456, 6.512, 22.083], [0.703, 10.354, 21.594], [1.27, 9.429, 17.756], [2.323, 4.12, 18.665], [4.204, 10.35, 21.592], [0.707, 3.848, 23.18], [7.708, 2.375, 21.788], [2.454, 2.699, 23.603], [2.516, 6.228, 20.053], [10.103, 8.338, 17.086], [2.488, 0.613, 19.82], [7.507, 6.229, 17.776], [9.458, 7.949, 23.605], [9.318, 6.622, 15.987], [5.956, 10.39, 23.548], [7.755, 0.037, 19.406], [0.708, 7.631, 21.788], [0.509, 1.466, 17.912], [6.282, 9.196, 19.144], [9.454, 10.391, 23.552], [4.399, 10.199, 19.446], [9.458, 1.263, 22.077], [4.207, 9.098, 23.176], [0.544, 0.049, 19.36], [2.456, 7.952, 23.606], [5.993, 1.103, 19.937], [9.378, 9.296, 18.846], [7.708, 10.348, 21.592], [4.206, 7.624, 21.79], [5.985, 3.919, 19.089], [9.386, 6.295, 20.001], [0.8, 8.355, 15.395], [7.873, 0.601, 15.629], [0.706, 2.382, 21.785], [9.856, 2.929, 17.213], [4.126, 5.733, 17.786], [7.708, 7.625, 21.789], [9.454, 5.14, 23.549], [2.694, 8.087, 16.645], [9.416, 1.12, 20.016], [2.329, 6.303, 15.632], [5.957, 2.698, 23.602], [4.203, 5.098, 21.596], [0.707, 5.491, 19.368], [7.717, 1.183, 17.629], [7.704, 5.099, 21.594], [4.206, 2.375, 21.788], [5.954, 5.14, 23.552], [4.205, 3.847, 23.179], [9.458, 2.699, 23.605], [2.454, 1.264, 22.074], [6.463, 9.974, 14.786], [5.957, 7.95, 23.603], [7.707, 3.846, 23.177], [2.456, 5.142, 23.559], [0.865, 3.778, 16.276], [9.443, 1.969, 15.372], [2.478, 0.974, 16.865], [10.922, 6.209, 14.447], [9.098, 0.407, 11.692], [4.908, 0.942, 13.146], [4.553, 4.821, 15.208], [2.246, 4.1, 13.943], [1.677, 9.865, 13.863], [5.623, 7.458, 18.084], [1.164, 4.23, 11.747], [8.258, 4.122, 16.392], [5.916, 6.281, 19.963], [3.749, 8.572, 18.4], [7.7, 3.502, 14.07], [4.271, 2.636, 14.295], [6.901, 5.883, 15.157], [0.84, 6.748, 17.894], [5.764, 2.359, 17.56], [10.559, 1.496, 12.789]]}, "notes_on_the_results": {"known_limit": "Where our DFT code holds a lanthanide's 4f shell in the core, it uses pslibrary's PAW files with an added f projector. That projector was set by agreement with VASP, so a repeat in VASP isn't wholly independent. "}, "run_times": ["melt and quench of 2 cells with the learned potential PET-MAD, 64 runs (164 atoms): 2,441 to 5,552 s each on 4 vCPUs (AMD EPYC, Intel Xeon).", "r²SCAN relaxation in our DFT code, 128 runs (164 atoms): 108 to 2,228 s each on 16 vCPUs (AMD EPYC, Intel Xeon).", "HSE06 single point in our DFT code, 4 runs (164 atoms): 458 to 1,429 s each on 16 vCPUs (AMD EPYC, Intel Xeon)."]}